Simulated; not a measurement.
{"formula": "Sr2Ir3CuSb4", "space_group": "P-4m2", "property": "Mössbauer parameters", "of": {"nucleus": "193Ir"}, "method": {"name": "r²SCAN", "program": "dft", "known_error": "These runs use's own PAW data, which differ from the ground state's."}, "notes": ["Spin–orbit coupling is left out, which can move the gradients at and beside Ir and Sb. In our tests it moved some heavy elements' by next to nothing, and Bi's in Bi₂Se₃ by over half."], "values": {"sites": {"Ir1": {"isomer_shift_mm_per_s": -0.8, "quadrupole_splitting_mm_per_s": 0.27, "Vzz_1e21_V_per_m2": 1.77, "asymmetry": 0, "Vzz_axis": "along c"}, "Ir2": {"isomer_shift_mm_per_s": 0.03, "quadrupole_splitting_mm_per_s": -0.99, "Vzz_1e21_V_per_m2": -6.37, "asymmetry": 0.25, "Vzz_axis": "along c (towards a neighbouring Sb)"}}, "mean_isomer_shift_mm_per_s": -0.25}, "structure": {"cell": {"a": 4.634, "c": 10.397}, "sites": [["Sr", "2g", 0, 0.5, 0.2465], ["Ir", "1a", 0, 0, 0], ["Ir", "2g", 0, 0.5, 0.6197], ["Cu", "1b", 0.5, 0.5, 0], ["Sb", "1c", 0.5, 0.5, 0.5], ["Sb", "1d", 0, 0, 0.5], ["Sb", "2g", 0, 0.5, 0.8727]], "relaxed_in": "r²SCAN", "starting_structure": "a calculated one from the Alexandria database"}, "ground_state": {"method": "r²SCAN", "program": "dft", "energy_above_hull_meV_per_atom": 62, "magnetic_order": "none"}, "notes_on_the_results": {"notes": ["The parameters are for atoms at rest. Velocities are for the γ ray of 73 keV. The splitting has the sign of eQVzz, for the ground level's tabulated quadrupole moment Q of +751 mb (Stone, IAEA, INDC(NDS)-0833, 2021). A site's number counts its element's sites in the structure's order.", "By Löwdin's projections in the DFT code, Ir1's d orbitals hold 8.32 electrons, and dxy + dx²−y² − (dxz + dyz)/2 − dz² is −0.06, with z along the axis of Vzz; Ir2's d orbitals hold 8.26 electrons, and dxy + dx²−y² − (dxz + dyz)/2 − dz² is −0.15, with z along the axis of Vzz. These counts move charge from anions to cations, so they compare only between sites with like neighbours, and to about 0.03 electron. A positive imbalance makes Vzz more positive, but uneven p orbitals, which aren't counted, often outweigh it.", "The isomer shift is against Ir metal, from the density at the nucleus by a straight line that is fitted to the measured shifts of 7 sites. So few sites make the known error itself unsure, and five of them are complex ions, which we calculated in salts of our own choice."]}, "run_times": {"this_property": ["r²SCAN single point with electric field gradients (10 atoms, 1,800 k-points): 1.9 min on 4 vCPUs (Intel Xeon).", "r²SCAN single point with electric field gradients on a coarser k-mesh as a check (10 atoms, 800 k-points): 1.8 min on 4 vCPUs (Intel Xeon).", "r²SCAN single point (10 atoms, 384 k-points): 40 s on 4 vCPUs (AMD EPYC).", "Together these used 17 vCPU-minutes."]}}